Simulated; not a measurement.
{"formula": "C16H13BrO2", "space_group": "P2_1", "property": "orbital make-up of the electronic states", "method": {"name": "r²SCAN+rVV10, with Löwdin's projections of the states", "program": "our DFT code", "known_error": "In our tests on 61 crystals, our DFT code and VASP agreed within 0.05 eV on a centre and 1 point on a share nine times in ten, but another choice of orbitals often changes a share by 10 to 60% of itself, and typically moves a centre by 0.1 eV, or by 0.3 for an early metal's d and 0.7 for a metal's p."}, "notes": ["Our DFT code projects the states on free atoms' orbitals, made orthogonal by Löwdin's method, and our own script averages over energy, so counts and shares are approximate.", "A shell's centre is the mean energy of the middle 80% of its filled states, over all its element's atoms, and its marks are the means around their 10% and 90% points. Its count includes its share of the bonds, so a formally empty shell has one too.", "Energies are from the valence-band top, and states are counted down to −12 eV. A shell may have gaps between its marks, so its centre is a mean and needn't be a level. Weight in a distant band can pull a mark far out, and the centre too.", "The shares of the highest filled and the lowest empty state are means over any states that are degenerate with them. Those within 0.3 eV can differ, since a flatter band nearby can outweigh that state.", "The rest of the states lies in shells that aren't named, such as most elements' outer s, or in no orbital, as between the atoms.", "These states are calculated without spin–orbit coupling, which would split Br 4p.", "The remaining notes are on the crystal's structure and ground state.", "In a crystal of molecules, the gap in r²SCAN+rVV10 was typically 35 to 45% narrower than by G₀W₀ in our tests."], "caution": "Some of these results are doubtful; see the notes after them.", "values": {"filled_shells": {"C 2p": {"electrons_per_atom": 2.8, "centre_eV": -5.24, "lower_mark_eV": -9.7, "upper_mark_eV": -1.4}, "H 1s": {"electrons_per_atom": 0.7, "centre_eV": -6.07, "lower_mark_eV": -10.0, "upper_mark_eV": -3.4}, "O 2p": {"electrons_per_atom": 4.4, "centre_eV": -4.19, "lower_mark_eV": -7.9, "upper_mark_eV": -0.9}, "Br 4p": {"electrons_per_atom": 5.0, "centre_eV": -2.99, "lower_mark_eV": -6.2, "upper_mark_eV": -1.2}}, "shares_within_0.3_eV_of_the_valence_band_top_percent": {"C 2p": 75, "O 2p": 20, "Br 4p": 2, "H 1s": 2, "the rest": 1}, "shares_within_0.3_eV_of_the_conduction_band_bottom_percent": {"C 2p": 77, "O 2p": 18, "Br 4p": 1, "H 1s": 1, "the rest": 4}, "shares_of_the_highest_filled_state_percent": {"C 2p": 76, "O 2p": 19, "Br 4p": 3, "H 1s": 2, "the rest": 1}, "shares_of_the_lowest_empty_state_percent": {"C 2p": 75, "O 2p": 19, "Br 4p": 1, "H 1s": 1, "the rest": 4}}, "structure": {"cell": {"a": 12.612, "b": 3.89, "c": 12.892, "beta": 100.71}, "sites": [["C", "2a", 0.0562, 0, 0.3348], ["C", "2a", 0.0587, 0.5098, 0.669], ["C", "2a", 0.0999, 0.3588, 0.5861], ["C", "2a", 0.1128, 0.1661, 0.2708], ["C", "2a", 0.1328, 0.6658, 0.7508], ["C", "2a", 0.2083, 0.3695, 0.5801], ["C", "2a", 0.2292, 0.1221, 0.283], ["C", "2a", 0.2413, 0.6728, 0.7475], ["C", "2a", 0.2437, 0.1876, 0.0873], ["C", "2a", 0.2796, 0.5294, 0.6616], ["C", "2a", 0.2833, 0.2376, 0.1948], ["C", "2a", 0.3003, 0.2972, 0.0108], ["C", "2a", 0.3836, 0.4003, 0.2228], ["C", "2a", 0.398, 0.4665, 0.0411], ["C", "2a", 0.428, 0.4127, 0.5779], ["C", "2a", 0.4403, 0.5173, 0.1476], ["H", "2a", 0.0442, 0.2323, 0.5238], ["H", "2a", 0.0733, 0.331, 0.2075], ["H", "2a", 0.1022, 0.8384, 0.3961], ["H", "2a", 0.1049, 0.7803, 0.8175], ["H", "2a", 0.2358, 0.2519, 0.5136], ["H", "2a", 0.2669, 0.2555, 0.9281], ["H", "2a", 0.2989, 0.7924, 0.81], ["H", "2a", 0.3904, 0.5346, 0.5036], ["H", "2a", 0.4145, 0.4397, 0.3061], ["H", "2a", 0.4123, 0.1365, 0.5725], ["H", "2a", 0.4408, 0.5585, 0.981], ["H", "2a", 0.4854, 0.9606, 0.4049], ["H", "2a", 0.4839, 0.1517, 0.8276], ["O", "2a", 0.2856, 1.0023, 0.3634], ["O", "2a", 0.3868, 0.5569, 0.6645], ["Br", "2a", 0.1117, 0.9522, 0.0369]], "relaxed_in": "r²SCAN+rVV10", "starting_structure": "a measured one from the Crystallography Open Database"}, "ground_state": {"method": "r²SCAN+rVV10", "program": "our DFT code", "energy_above_hull_meV_per_atom": 227, "magnetic_order": "none"}, "notes_on_the_results": {"notes": ["What a shell has below the lowest energy that is counted, as in the 2s bands of N, O and F, is left out, so its count can be short. That limit may run through a band here, so the marks and centres of H 1s may depend on it."]}, "run_times": {"this_property": ["Our DFT code, r²SCAN+rVV10 single point with density of states (64 atoms, 63 k-points, 350-point k-mesh for the density of states): 5.8 min on 16 vCPUs (Intel Xeon)."]}}